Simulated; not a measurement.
{"formula": "Ni2MnV3(PO4)6", "space_group": "P1", "property": "relaxed structure and formation energy", "method": {"name": "r²SCAN+U (U = 2.4 eV on Ni, 1.7 eV on Mn and 1 eV on V)", "program": "dft", "known_error": "On oxides and halides with a U in our tests, it missed measured formation enthalpies by 0.03 eV per atom and volumes by 1% on average. Its competing phases and elements may have used any of our builds. Put on one zero, their energies agreed within 0.13 meV per atom in nine of ten, but about one magnetic run in fifty ended in another state."}, "notes": ["A learned potential took the relaxation's first steps, and DFT finished it. No distortion of lower symmetry was looked for, except any that an order of spins or orbitals brings, so the crystal may be unstable against one.", "The hull is built from a list of measured and predicted phases of these elements, in the same method. Most of those were relaxed by a learned potential and then loosely by DFT, which in a few left the potential's cell as it was.", "The energies of the metals with a U, and of O₂, F₂ and Cl₂, each have a shift that is fitted to measured formation enthalpies.", "A label such as Ni1 counts that element's sites, in the structure's order.", "The formation energy is relative to Ni's fitted energy, Mn's fitted energy, V's fitted energy, black P (measured enthalpies usually start from red P or else from white P, which lies higher) and O₂'s fitted energy.", "In our tests on oxides, the gap in r²SCAN with a U missed measured ones by 0.5 eV on average, and was about as often too wide as too narrow.", "r²SCAN+U can choose the wrong magnetic order, or give one to a crystal that really has none.", "With a U, an order of the d orbitals can distort a crystal far more than it really does."], "caution": "Some of these results are doubtful; see the notes after them.", "values": {"formation_energy_eV_per_atom": -2.333, "energy_above_hull_meV_per_atom": 35, "band_gap_eV": 0.36, "gap_is_direct": true, "least_direct_gap_eV": 0.36, "density_g_per_cm3": 3.5, "volume_Å3_per_atom": 11.8, "magnetic_order": "ferromagnetic", "kind_of_order_is_decided_in_this_method": false, "net_moment_μB_per_formula_unit": 12.0, "dimensions_of_bonding": 3, "is_polar": true, "nearest_neighbours_Å": {"P–O": 1.49, "V–O": 1.81, "Mn–O": 1.88, "Ni–O": 2.04}, "neighbours": {"Ni1": "6 O at 2.04 to 2.15 Å [NiO₆ octahedron, angles 73 to 107°]", "Ni2": "6 O at 2.10 to 2.22 Å", "Mn": "6 O at 1.88 to 2.21 Å [MnO₆ octahedron, uneven bonds, angles 78 to 100°]", "V1 and V2": "6 O at 1.81 to 2.01 Å [VO₆ octahedron, uneven bonds, angles 79 to 99°]", "V3": "6 O at 1.91 to 2.07 Å [VO₆ octahedron, angles 79 to 98°]", "P1, P2, P3, P4, P5 and P6": "4 O at 1.49 to 1.56 Å", "O1, O4, O8, O12, O13, O16, O17, O20 and O21": "1 P at 1.50 to 1.55 Å and 1 V at 1.81 to 1.98 Å (P–O–V 151 to 155°)", "O2 and O22": "1 P at 1.55 to 1.56 Å, 1 Mn at 1.96 to 1.99 Å and 1 Ni at 2.12 to 2.15 Å", "O3, O6, O10, O11, O14, O15, O18, O19 and O23": "1 P at 1.54 to 1.56 Å, 1 V at 1.96 to 2.07 Å and 1 Ni at 2.09 to 2.22 Å", "O5, O9 and O24": "1 P at 1.49 to 1.51 Å and 1 Mn at 1.88 to 2.02 Å (P–O–Mn 150 to 152°)", "O7": "1 P at 1.51 Å, 1 Ni at 2.04 Å and 1 Mn at 2.21 Å"}, "shortest_distances_of_other_pairs_Å": {"Ni–V": 2.85, "Ni–Mn": 2.87}, "lowest_mixture_of_other_formulas": [{"formula": "Ni(VO)2(PO4)2", "space_group": "P2_1/c", "share_of_atoms": 0.417, "formation_energy_eV_per_atom": -2.372, "structure_is_from": "the Materials Project"}, {"formula": "VP2O7", "space_group": "P-1", "share_of_atoms": 0.278, "formation_energy_eV_per_atom": -2.462, "structure_is_from": "Alexandria"}, {"formula": "Mn2P2O7", "space_group": "C2/m", "share_of_atoms": 0.153, "formation_energy_eV_per_atom": -2.459}, {"formula": "Ni2P2O7", "space_group": "P2_1/c", "share_of_atoms": 0.153, "formation_energy_eV_per_atom": -2.1, "structure_is_from": "the Materials Project"}], "energy_above_that_mixture_meV_per_atom": 35}, "structure": {"cell": {"a": 8.284, "b": 8.35, "c": 8.459, "alpha": 60.62, "beta": 61.43, "gamma": 61.52}, "sites": [["Ni", "1a", 0, 0, 0], ["Ni", "1a", 0.4979, 0.5035, 0.4989], ["Mn", "1a", 0.1364, 0.1446, 0.1429], ["V", "1a", 0.3559, 0.3582, 0.3557], ["V", "1a", 0.6414, 0.6473, 0.6412], ["V", "1a", 0.8573, 0.8629, 0.8588], ["P", "1a", 0.0469, 0.752, 0.4568], ["P", "1a", 0.2499, 0.5423, 0.9567], ["P", "1a", 0.4545, 0.0435, 0.7456], ["P", "1a", 0.5402, 0.9598, 0.2478], ["P", "1a", 0.7508, 0.4573, 0.0416], ["P", "1a", 0.9503, 0.254, 0.5455], ["O", "1a", 0.0125, 0.81, 0.6148], ["O", "1a", 0.0555, 0.9156, 0.2582], ["O", "1a", 0.09, 0.7401, 0.9476], ["O", "1a", 0.1158, 0.3262, 0.4944], ["O", "1a", 0.1854, 0.3824, 0.9929], ["O", "1a", 0.2478, 0.5902, 0.4328], ["O", "1a", 0.2581, 0.0463, 0.8976], ["O", "1a", 0.3226, 0.4966, 0.1147], ["O", "1a", 0.3828, 0.9959, 0.181], ["O", "1a", 0.4095, 0.5639, 0.7578], ["O", "1a", 0.441, 0.244, 0.5824], ["O", "1a", 0.4924, 0.1189, 0.3203], ["O", "1a", 0.5105, 0.8839, 0.6681], ["O", "1a", 0.5562, 0.7598, 0.4121], ["O", "1a", 0.588, 0.4365, 0.2395], ["O", "1a", 0.6124, 0.0042, 0.8138], ["O", "1a", 0.6806, 0.5055, 0.8811], ["O", "1a", 0.7392, 0.9505, 0.0921], ["O", "1a", 0.751, 0.4179, 0.5672], ["O", "1a", 0.8148, 0.6148, 0.0094], ["O", "1a", 0.8871, 0.6805, 0.4973], ["O", "1a", 0.9103, 0.2582, 0.0527], ["O", "1a", 0.9441, 0.0953, 0.7441], ["O", "1a", 0.978, 0.1912, 0.395]], "relaxed_in": "r²SCAN+U (U = 2.4 eV on Ni, 1.7 eV on Mn and 1 eV on V)", "before_relaxation": {"source": "a calculated one from the Materials Project", "space_group": "R3", "cell": {"a": 8.503, "c": 20.178}, "sites": [["Ni", "3a", 0, 0, 0], ["Ni", "3a", 0, 0, 0.4991], ["Mn", "3a", 0, 0, 0.6401], ["V", "3a", 0, 0, 0.1416], ["V", "3a", 0, 0, 0.3577], ["V", "3a", 0, 0, 0.857], ["P", "9b", 0.0395, 0.3722, 0.4152], ["P", "9b", 0.0406, 0.6679, 0.9155], ["O", "9b", 0.003, 0.1938, 0.8109], ["O", "9b", 0.0035, 0.809, 0.3112], ["O", "9b", 0.0154, 0.835, 0.9242], ["O", "9b", 0.0166, 0.1806, 0.4242], ["O", "9b", 0.1361, 0.4641, 0.3528], ["O", "9b", 0.1527, 0.6863, 0.8543], ["O", "9b", 0.167, 0.4871, 0.7426], ["O", "9b", 0.1689, 0.6912, 0.2378]]}}, "notes_on_the_results": {"notes": ["The crystal's relaxation began in space group R3 with 36 atoms in the primitive cell, and didn't keep that symmetry.", "Through its 6 O, Ni1 shares faces with 1 Mn and 1 V, and corners with 6 P. Through its 6 O, Ni2 shares faces with 2 V, and corners with 6 P. Through its 6 O, Mn shares a face with 1 Ni, and corners with 6 P. Through its 6 O, each V shares a face with 1 Ni, and corners with 6 P. Through its 4 O, each P shares corners with 2 Ni, 1 Mn and 3 V.", "No other structure of this formula was found to lie lower.", "The magnetic order is undecided, since the lowest states are too close to rank with confidence.", "Occupations of the d shells' natural orbitals, out of 1 for each spin, with U = 1.7 eV on Mn and 2.4 eV on Ni and 1 eV on V: Ni2, majority 1.00 × 5 and minority 1.00 × 2, 0.99, 0.11, 0.10; Ni1, majority 1.00 × 4, 0.99 and minority 1.00 × 2, 0.99, 0.11, 0.10; Mn, majority 1.00, 0.99 × 2, 0.98, 0.39 and minority 0.22, 0.14, 0.08, 0.07, 0.06; V2, majority 0.99, 0.32, 0.29, 0.28, 0.23 and minority 0.27, 0.26, 0.17 × 2, 0.10. Other sites are left out.", "The electrons with a U may settle in several states, and this is the lowest that a search found in this cell. The orbitals with a U have less symmetry than the starting structure, and the atoms were free to follow.", "The band gap is direct, at a point near k = (0.58, 0.38, 0.46). Both edges of the gap belong to the majority spin. The valence bands are as high at the zone-boundary point k = (0.5, 0.5, 0.5), to within 0.01 eV. The conduction bands are as low at a point near k = (0.61, 0.25, 0.34), to within 0.01 eV. Here k is in the reciprocal axes of the conventional cell."]}, "run_times": {"relaxation_and_ground_state": ["The learned potential PET-OMat, first guess at the structure, which DFT may not use (36 atoms): 11 s on 4 vCPUs (AMD EPYC).", "r²SCAN+U single point, 5 runs (36 atoms, 3×3×3 k-mesh, spin-polarised): 41 s to 5.3 min each on 16 vCPUs (AMD EPYC), summing to 12 min.", "r²SCAN+U search for the lowest filling of the orbitals, 3 runs (36 atoms, spin-polarised, light settings): from 88 s (8 k-points) to 23 min (9 k-points) on 4 vCPUs (AMD EPYC), summing to 32 min.", "r²SCAN+U single point, 85 runs (spin-polarised): from 28 s (36 atoms, 3×3×3 k-mesh, light settings) to 8.8 min (72 atoms, 90 k-points) on 16 vCPUs (AMD EPYC), summing to 1.9 h.", "r²SCAN+U relaxation, 10 runs (spin-polarised): from 2.9 min (72 atoms, 24 k-points, 7 steps) to 18 min (36 atoms, 98 k-points, 19 steps) on 16 vCPUs, summing to 74 min.", "r²SCAN+U single point with band energies, 2 runs (36 atoms, 180 k-points, spin-polarised): 3.0 min (bands at 61 k-points) and 6.3 min (bands at 231 k-points) on 16 vCPUs (AMD EPYC).", "Together these used 58 vCPU-hours."]}}